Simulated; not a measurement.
{"subject": "A step of wet etching: the Ge–Si bond of Ge(SiH₃)₂(OH)–SiH₃, attacked in water by HO₂⁻, as an oxidant, with 3 further water molecules", "context": "The cluster is a free molecule that stands for one site of SiGe, with no lattice to hold it. The etchant is met in the SC-1 clean. Clusters and etchants are crossed systematically, so this needn't be a workable etch, and one step's rate isn't a film's etch rate.", "cluster_smiles": "[OH][Ge:1]([SiH3])([SiH3])[SiH3:2]", "etchant_smiles": "[O-:3][OH:4]", "numbered_atoms": "1 is the centre, 2 leaves it, and 3 or an atom like it attacks, and parts from 4. Protons on N, O, S and halogens are free to move, so the names are of the starting forms.", "total_charge": -1, "method": {"search": "A learned potential (OrbMol-v2), with a correction for the solvent that we fitted to DFT, searched at random for the complexes, intermediates and saddles, with protons passing directly or by way of the other molecules. It kept only paths on which the named etchant breaks the named bond, though a water may bind the centre too, and which leave the cluster's other bonds whole. So an attack by another of the molecules, on another bond or on a capping group may be faster. Most of that search ran on a quicker network that we taught to copy the potential, which then refined the lowest. All structures are closed shells, so no path by way of radicals, or of the solid's own electrons and holes, was searched.", "structures_and_vibrations": "B3LYP-D4 in PySCF, in a C-PCM continuum of water with SMD's radii (but at least 2 Å for metals), then converged the lowest candidates, followed each saddle downhill to both its ends by relaxations in short steps, and gave the vibrations, by differences of its forces. Its basis is def2-SVP on H to F, and def2-TZVP on heavier atoms without the main groups' f functions, with diffuse functions on N, chalcogens and halogens. Every structure, vibration and energy here is from DFT or beyond. ", "energies": "Final energies are single points by PySCF, in the def2-TZVPD basis with density fitting, in SMD's continuum of water at 25 °C, with SMD18's radii for Br and I and at least 2 Å for each metal. Elements past Kr have def2's scalar-relativistic core potentials, and there is no other relativity, no spin–orbit coupling and no counterpoise correction. The second continuum is C-PCM, with 1.2 times the van der Waals radii (1.32 Å for H, and at least 2.4 Å for metals) and no surface tensions. The values in a vacuum are on the same structures. There most ions with two or more negative charges don't bind their last electrons, which only the basis holds in. CCSD(T) is a composite estimate of its basis limit in a vacuum, with ωB97M-V's solvation energy added: Hartree–Fock in quadruple zeta, MP2's correlation extrapolated from triple and quadruple zeta (both by PySCF), and Psi4's DLPNO-CCSD(T) less its local MP2 in triple zeta, with its normal cut-offs, but for a tight one on pairs and looser ones on triples. The bases are jun-cc-pV(n+d)Z for H, B to F and Al to Cl, cc-pwCVnZ for the d block, and aug-cc-pwCVnZ less its highest diffuse shell for the heavier p block, with core potentials from Cu on. The d block's outer cores and the heavier p block's d shells are correlated, and other cores are frozen. On 14 small reactions of ours, the local approximation was 0.014 eV (0.6% of their mean size) from canonical CCSD(T) on average, and at most 0.04 eV (3%), and bound every complex a little too weakly.", "charges_and_bond_orders": "Charges, Wiberg's bond orders (both in intrinsic atomic orbitals) and frontier levels are ωB97M-V's in SMD. Atoms are numbered by their lines in that point's own structure, and angles are in degrees.", "free_energies": "A free energy adds to each method's energy the zero-point and thermal terms of a rigid rotor and harmonic oscillator, with Grimme's free-rotor entropy for soft modes, at 1 mol/L. Each state is the lowest arrangement that was found for it, with no symmetry number or entropy of conformers, so values are for one bond. Changes of conformer and of hydrogen bonds, the moves of protons away from an intermediate's centre or within the reactants' and products' complexes, and a metal's uptake of water are all taken to be fast.", "barriers_and_rates": "The barrier is the largest rise in free energy along the path, from the separate reactants, their complex, or any intermediate that is reached before that rise's top. B3LYP-D4, with estimated thermal terms, judges which minima off the path are so reached. But where such a minimum seemed deep enough to raise the barrier, and its way in lay within about 30 kJ/mol of that top, ωB97M-V at 25 °C settles it for all methods. Every method's barrier is along the path that is lowest by ωB97M-V, which needn't be its own lowest. Rates are Eyring's, with no tunnelling or recrossing. The continuum is that of pure water at 25 °C at every temperature, which is a rough stand-in for a hot or concentrated bath, and its own entropy is counted in the energy. Bringing molecules together costs a gas's entropy here, so a barrier from the separate reactants probably grows too fast with temperature, by roughly 15 kJ/mol in 100 K, and these rates give no reliable activation energy."}, "known_errors": "These calculations missed their check against measurements, in every method. On 31 measured rates of molecules in water, ωB97M-V's barriers are 13 kJ/mol (17%) off on average, which is over a hundredfold in rate. It orders 49 of 53 clearly different pairs of molecules' rates rightly, but its differences are about as far off as the measured ones are large. Against 19 etch rates of Si, Ge and their compounds, each taken as one site's barrier, it's 27 kJ/mol (30%) off, and orders only 16 of 21 clear pairs rightly, so it doesn't predict selectivities. Its 22 activation energies are 30 kJ/mol (51%) too low on average. No molecule tested an oxidation, fluoride's attack on Si, or any bond of Si or Ge but Si–O, and nothing tested HfO₂, ZrO₂, a low-k film or any III–V compound but AlN. For bonds of Ge, ωB97M-V rightly makes SiGe slower than Si in TMAH, but with a barrier 40 kJ/mol (46%) too high. That of Ge in H₂O₂ is 57 (83%) too high, which wrongly makes it slower than Si there, though it really etches far faster. In our oxidations by peroxides, ωB97M-V is on average 14 kJ/mol (about 12% of the barrier) above CCSD(T) at 100 highest saddles whose O–O is over 1.7 Å, by up to 49, but on average level with it at 292 shorter ones. So a barrier with a long O–O is probably too high, and its choice between two mechanisms with unlike O–O lengths is unreliable. The products' complex is the lowest oxidised form that was found, which may lie further steps beyond the last saddle. In our own tests, three new searches in place of the one, with an earlier and less thorough way of following them up, moved 102 barriers by 4 kJ/mol (6%) on average, 13 of them by over 10, and by at most 26. Converging and vibrating the structures again in a triple-zeta basis on every atom moved 21 smaller cases' barriers by 1.2 kJ/mol (1.4%) on average, and by at most 4. The forces leave out the grid's response. Adding it, on a finer grid, moved 34 structures' free energies by 0.3 kJ/mol on average (0.4% of a typical barrier), and by at most 3.", "separate_reactants": {"about": "The zero of every level is the cluster alone at 1 mol/L, and the etchant together with its waters at 1 mol/L, each in the continuum. The etchant's waters are arranged as in a further search, for forms with fewer hydrogen bonds, whose softer vibrations lower the free energy. ", "cluster": {"centre": "Ge2", "centre's_charge": 0.33, "centre's_neighbours": [{"atoms": "Ge2–Si5", "group": "SiH₃, which leaves", "length_ang": 2.404, "bond_order": 0.96, "charge": 0.42}, {"atoms": "Ge2–O1", "group": "OH", "length_ang": 1.852, "bond_order": 0.73, "charge": -0.89, "hydrogen_bonds_accepted": 0, "angle_from_the_leaving_atom": 107}, {"atoms": "Ge2–Si3", "group": "SiH₃", "length_ang": 2.396, "bond_order": 0.97, "charge": 0.44, "angle_from_the_leaving_atom": 113}, {"atoms": "Ge2–Si4", "group": "SiH₃", "length_ang": 2.404, "bond_order": 0.96, "charge": 0.42, "angle_from_the_leaving_atom": 113}], "highest_filled_eV": -9.252, "lowest_empty_eV": 0.746}, "etchant_with_its_waters": {"molecules": "HO₂⁻ + 3 H₂O", "highest_filled_eV": -8.871, "imaginary_modes_counted_as_real_per_cm": ["54i"]}}, "mechanism": "oxidation in several steps", "lowest_path_found": [{"point": "the reactants' complex", "molecules": "GeSi₃H₉O⁻ + H₂O₂ + 3 H₂O", "free_energy_at_25_C_kJ_per_mol": {"ωB97M-V": 24.4, "PBE0-D3(BJ)": 16.3, "r²SCAN-D4": 12.6, "LC-ωPBE-D3(BJ)": 23.7, "ωB97M-V in C-PCM": 18.3}, "energy_without_thermal_terms_by_ωB97M-V_kJ_per_mol": -45.3, "centre": "Ge2", "centre's_charge": 0.34, "centre's_neighbours": [{"atoms": "Ge2–Si5", "group": "SiH₃, which leaves", "length_ang": 2.408, "bond_order": 0.95, "charge": 0.38}, {"atoms": "Ge2–O1", "group": "O", "length_ang": 1.795, "bond_order": 0.85, "charge": -0.94, "hydrogen_bonds_accepted": 3, "angle_from_the_leaving_atom": 110}, {"atoms": "Ge2–Si3", "group": "SiH₃", "length_ang": 2.406, "bond_order": 0.95, "charge": 0.4, "angle_from_the_leaving_atom": 111}, {"atoms": "Ge2–Si4", "group": "SiH₃", "length_ang": 2.408, "bond_order": 0.95, "charge": 0.39, "angle_from_the_leaving_atom": 109}], "imaginary_modes_counted_as_real_per_cm": ["66i"]}, {"point": "saddle 1", "what": "Between the two ends of its descents, Si5–O6 forms.", "unstable_mode_per_cm": "39i", "that_mode_mostly_changes": ["Si5–O6"], "free_energy_at_25_C_kJ_per_mol": {"ωB97M-V": 39.9, "PBE0-D3(BJ)": 38.2, "r²SCAN-D4": 33.3, "LC-ωPBE-D3(BJ)": 43.0, "ωB97M-V in C-PCM": 38.7}, "energy_without_thermal_terms_by_ωB97M-V_kJ_per_mol": -34.2, "centre": "Ge2", "centre's_charge": 0.32, "centre's_neighbours": [{"atoms": "Ge2–Si5", "group": "SiH₃, which leaves", "length_ang": 2.402, "bond_order": 0.96, "charge": 0.43}, {"atoms": "Ge2–O1", "group": "OH", "length_ang": 1.846, "bond_order": 0.73, "charge": -0.85, "hydrogen_bonds_accepted": 1, "angle_from_the_leaving_atom": 111}, {"atoms": "Ge2–Si3", "group": "SiH₃", "length_ang": 2.402, "bond_order": 0.96, "charge": 0.42, "angle_from_the_leaving_atom": 110}, {"atoms": "Ge2–Si4", "group": "SiH₃", "length_ang": 2.402, "bond_order": 0.97, "charge": 0.42, "angle_from_the_leaving_atom": 112}], "other_changing_bonds": [{"atoms": "Si5–O6", "length_ang": 3.174, "bond_order": 0.03}], "other_imaginary_modes_counted_as_real_per_cm": ["7i"]}, {"point": "intermediate 1", "what": "an intermediate with the bond whole", "molecules": "GeSi₃H₁₁O₃⁻ + 3 H₂O", "free_energy_at_25_C_kJ_per_mol": {"ωB97M-V": 18.4, "PBE0-D3(BJ)": 19.0, "r²SCAN-D4": 12.6, "LC-ωPBE-D3(BJ)": 26.3, "ωB97M-V in C-PCM": 6.6}, "energy_without_thermal_terms_by_ωB97M-V_kJ_per_mol": -60.8, "centre": "Ge2", "centre's_charge": 0.24, "centre's_neighbours": [{"atoms": "Ge2–Si5", "group": "SiH₃(O), which leaves", "length_ang": 2.412, "bond_order": 0.89, "charge": 0.59}, {"atoms": "Ge2–O1", "group": "OH", "length_ang": 1.881, "bond_order": 0.67, "charge": -0.82, "hydrogen_bonds_accepted": 2, "angle_from_the_leaving_atom": 110}, {"atoms": "Ge2–Si3", "group": "SiH₃", "length_ang": 2.404, "bond_order": 0.97, "charge": 0.41, "angle_from_the_leaving_atom": 114}, {"atoms": "Ge2–Si4", "group": "SiH₃", "length_ang": 2.406, "bond_order": 0.98, "charge": 0.41, "angle_from_the_leaving_atom": 114}]}, {"point": "saddle 2", "what": "Between the two ends of its descents, Ge2–Si5 breaks.", "unstable_mode_per_cm": "48i", "that_mode_mostly_changes": ["Ge2–Si5"], "free_energy_at_25_C_kJ_per_mol": {"ωB97M-V": 32.8, "PBE0-D3(BJ)": 38.1, "r²SCAN-D4": 23.2, "LC-ωPBE-D3(BJ)": 64.8, "ωB97M-V in C-PCM": 18.8}, "energy_without_thermal_terms_by_ωB97M-V_kJ_per_mol": -44.2, "centre": "Ge2", "centre's_charge": 0.05, "centre's_neighbours": [{"atoms": "Ge2–Si5", "group": "SiH₃(O), which leaves", "length_ang": 3.015, "bond_order": 0.25, "charge": 0.89}, {"atoms": "Ge2–O1", "group": "OH", "length_ang": 1.955, "bond_order": 0.62, "charge": -0.81, "hydrogen_bonds_accepted": 2, "angle_from_the_leaving_atom": 104}, {"atoms": "Ge2–Si3", "group": "SiH₃", "length_ang": 2.439, "bond_order": 0.99, "charge": 0.34, "angle_from_the_leaving_atom": 132}, {"atoms": "Ge2–Si4", "group": "SiH₃", "length_ang": 2.444, "bond_order": 0.97, "charge": 0.32, "angle_from_the_leaving_atom": 122}]}, {"point": "intermediate 2", "what": "an intermediate with the bond broken and nothing in its place", "molecules": "GeSi₂H₇O⁻ + SiH₄O₂ + 3 H₂O", "free_energy_at_25_C_kJ_per_mol": {"ωB97M-V": 3.4, "PBE0-D3(BJ)": 14.8, "r²SCAN-D4": 9.6, "LC-ωPBE-D3(BJ)": 35.0, "ωB97M-V in C-PCM": -9.9}, "energy_without_thermal_terms_by_ωB97M-V_kJ_per_mol": -73.6, "centre": "Ge2", "centre's_charge": -0.08, "centre's_neighbours": [{"atoms": "Ge2–Si5", "group": "SiH₃(O), which leaves", "length_ang": 4.346, "bond_order": 0, "charge": 1.01}, {"atoms": "Ge2–O1", "group": "OH", "length_ang": 1.992, "bond_order": 0.59, "charge": -0.78, "hydrogen_bonds_accepted": 2, "angle_from_the_leaving_atom": 73}, {"atoms": "Ge2–Si3", "group": "SiH₃", "length_ang": 2.453, "bond_order": 1.0, "charge": 0.33, "angle_from_the_leaving_atom": 86}, {"atoms": "Ge2–Si4", "group": "SiH₃", "length_ang": 2.455, "bond_order": 1.0, "charge": 0.33, "angle_from_the_leaving_atom": 168}]}, {"point": "saddle 3", "what": "Between the two ends of its descents, Ge2–O7 forms and O6–O7 breaks.", "unstable_mode_per_cm": "424i", "that_mode_mostly_changes": ["O6–O7", "Ge2–O7"], "free_energy_at_25_C_kJ_per_mol": {"ωB97M-V": 43.8, "PBE0-D3(BJ)": 48.3, "r²SCAN-D4": 15.4, "LC-ωPBE-D3(BJ)": 92.2, "ωB97M-V in C-PCM": 30.8}, "energy_without_thermal_terms_by_ωB97M-V_kJ_per_mol": -31.7, "centre": "Ge2", "centre's_charge": -0.03, "centre's_neighbours": [{"atoms": "Ge2–Si5", "group": "SiH₃(O), which leaves", "length_ang": 5.255, "bond_order": 0, "charge": 1.03}, {"atoms": "Ge2–O1", "group": "OH", "length_ang": 1.967, "bond_order": 0.61, "charge": -0.82, "hydrogen_bonds_accepted": 2, "angle_from_the_leaving_atom": 95}, {"atoms": "Ge2–Si3", "group": "SiH₃", "length_ang": 2.452, "bond_order": 0.98, "charge": 0.33, "angle_from_the_leaving_atom": 135}, {"atoms": "Ge2–Si4", "group": "SiH₃", "length_ang": 2.448, "bond_order": 0.99, "charge": 0.33, "angle_from_the_leaving_atom": 125}, {"atoms": "Ge2–O7", "group": "OH(O)", "length_ang": 2.809, "bond_order": 0.13, "charge": -0.41, "hydrogen_bonds_accepted": 0, "angle_from_the_leaving_atom": 13}], "other_changing_bonds": [{"atoms": "O6–O7", "length_ang": 1.611, "bond_order": 0.87}]}, {"point": "the products' complex", "molecules": "GeSi₂H₈O₂ + SiH₃O⁻ + 3 H₂O", "free_energy_at_25_C_kJ_per_mol": {"ωB97M-V": -428.6, "PBE0-D3(BJ)": -411.9, "r²SCAN-D4": -427.7, "LC-ωPBE-D3(BJ)": -419.0, "ωB97M-V in C-PCM": -436.2}, "energy_without_thermal_terms_by_ωB97M-V_kJ_per_mol": -508.8, "centre": "Ge2", "centre's_charge": 0.84, "centre's_neighbours": [{"atoms": "Ge2–Si5", "group": "SiH₃(O), which leaves", "length_ang": 4.619, "bond_order": 0, "charge": 1.0}, {"atoms": "Ge2–O1", "group": "OH", "length_ang": 1.819, "bond_order": 0.76, "charge": -0.88, "hydrogen_bonds_accepted": 1}, {"atoms": "Ge2–Si3", "group": "SiH₃", "length_ang": 2.398, "bond_order": 0.96, "charge": 0.43}, {"atoms": "Ge2–Si4", "group": "SiH₃", "length_ang": 2.409, "bond_order": 0.93, "charge": 0.39}, {"atoms": "Ge2–O10", "group": "OH", "length_ang": 1.823, "bond_order": 0.76, "charge": -0.91, "hydrogen_bonds_accepted": 0}]}], "barrier": {"at_25_C_kJ_per_mol": {"ωB97M-V": 43.8, "PBE0-D3(BJ)": 48.3, "r²SCAN-D4": 33.3, "LC-ωPBE-D3(BJ)": 92.2, "ωB97M-V in C-PCM": 40.7}, "range_over_the_methods_kJ_per_mol": 58.9, "that_range_as_percent_of_ωB97M-V's_barrier": 134, "by_ωB97M-V_it_runs": "from the separate reactants to saddle 3", "its_parts_by_ωB97M-V_kJ_per_mol": {"energy_in_a_vacuum": -148.1, "the_continuum": 116.4, "zero_point_energy": 14.2, "thermal_enthalpy": -5.1, "minus_T_times_entropy": 66.4}, "the_same_rise_by_the_structures'_B3LYP-D4_kJ_per_mol": 41.0}, "rates": [{"celsius": 25, "barrier_by_ωB97M-V_kJ_per_mol": 43.8, "log10_of_the_rate_per_second_with_1_mol_per_L_of_etchant": {"ωB97M-V": 5.1, "PBE0-D3(BJ)": 4.3, "r²SCAN-D4": 7.0, "LC-ωPBE-D3(BJ)": -3.4, "ωB97M-V in C-PCM": 5.7}, "log10_of_the_dilute_rate_constant_from_the_separate_reactants_by_ωB97M-V_L_per_mol_s": 5.1}, {"celsius": 80, "barrier_by_ωB97M-V_kJ_per_mol": 55.5, "log10_of_the_rate_per_second_with_1_mol_per_L_of_etchant": {"ωB97M-V": 4.7, "PBE0-D3(BJ)": 4.0, "r²SCAN-D4": 6.2, "LC-ωPBE-D3(BJ)": -2.5, "ωB97M-V in C-PCM": 5.4}}], "another_path": {"mechanism": "oxidation in several steps", "points": ["the reactants' complex", "saddle 1", "intermediate 1", {"point": "saddle 4", "what": "Between the two ends of its descents, Ge2–O6 forms, Ge2–Si5 breaks, O6–O7 breaks, H11 moves from O1 to O8 and H23 moves from O8 to O7.", "unstable_mode_per_cm": "362i", "that_mode_mostly_changes": ["O6–O7", "Ge2–O6"], "free_energy_at_25_C_kJ_per_mol": {"ωB97M-V": 45.4, "PBE0-D3(BJ)": 40.7, "r²SCAN-D4": 10.6, "LC-ωPBE-D3(BJ)": 79.7, "ωB97M-V in C-PCM": 32.5}, "energy_without_thermal_terms_by_ωB97M-V_kJ_per_mol": -26.6, "centre": "Ge2", "centre's_charge": 0.16, "centre's_neighbours": [{"atoms": "Ge2–Si5", "group": "SiH₃(O), which leaves", "length_ang": 2.77, "bond_order": 0.41, "charge": 0.82}, {"atoms": "Ge2–O1", "group": "OH", "length_ang": 1.91, "bond_order": 0.66, "charge": -0.87, "hydrogen_bonds_accepted": 1, "angle_from_the_leaving_atom": 116}, {"atoms": "Ge2–Si3", "group": "SiH₃", "length_ang": 2.427, "bond_order": 0.97, "charge": 0.36, "angle_from_the_leaving_atom": 110}, {"atoms": "Ge2–Si4", "group": "SiH₃", "length_ang": 2.428, "bond_order": 0.97, "charge": 0.36, "angle_from_the_leaving_atom": 124}, {"atoms": "Ge2–O6", "group": "O(O)(Si)", "length_ang": 2.683, "bond_order": 0.14, "charge": -0.58, "hydrogen_bonds_accepted": 1, "angle_from_the_leaving_atom": 37}], "other_changing_bonds": [{"atoms": "O6–O7", "length_ang": 1.605, "bond_order": 0.85}]}, "the products' complex"], "barrier_at_25_C_kJ_per_mol": {"ωB97M-V": 45.4, "PBE0-D3(BJ)": 40.7, "r²SCAN-D4": 33.3, "LC-ωPBE-D3(BJ)": 79.7, "ωB97M-V in C-PCM": 38.7}}, "net_reaction": {"about": "That bond's reaction with the neutral reagent, between separate molecules in the continuum with no explicit water, each at 1 mol/L but for water, which is pure. The path's own products may differ from these, as by taking up water. Against eight measured equilibria, ωB97M-V's net reactions are 28 kJ/mol (109%) too favourable for the four in which HF replaces a borate's OH, and 6 (47%) off on average for the rest.", "smiles": "OO + [OH][Ge]([SiH3])([SiH3])[SiH3] >> O + [OH][Ge]([SiH3])([SiH3])[O][SiH3]", "free_energy_at_25_C_kJ_per_mol": {"ωB97M-V": -440.7, "PBE0-D3(BJ)": -417.7, "r²SCAN-D4": -430.6, "LC-ωPBE-D3(BJ)": -433.0, "CCSD(T)": -446.9, "ωB97M-V in C-PCM": -440.9}, "energy_without_thermal_terms_by_ωB97M-V_kJ_per_mol": -456.0}, "starts_in_the_search": 8255, "series": ["Ge–SiH₃, with OH or SiH₃ on the centre, in which what changes is the number of SiH₃ groups on the centre", "Ge(OH)–SiH₃, with SiH₃ or GeH₃ on the centre, in which what changes is the number of GeH₃ groups on the centre", "M(OH) with three M′H₃ groups, one of which leaves, in which what changes is the elements M and M′", "Ge(SiH₃)₂(OH)–SiH₃ with each etchant"], "structures_ang": {"the separate cluster": ["O 1.787 0.954 -0.810", "Ge 0.280 0.121 -0.129", "Si 0.754 -2.191 -0.544", "Si 0.159 0.656 2.212", "Si -1.613 0.937 -1.366", "H 1.730 1.917 -0.717", "H 2.006 -2.586 0.151", "H -0.370 -3.017 -0.034", "H 0.911 -2.425 -2.002", "H 1.381 0.179 2.909", "H 0.044 2.127 2.390", "H -1.032 0.000 2.812", "H -1.741 2.407 -1.185", "H -2.851 0.278 -0.875", "H -1.443 0.642 -2.812"], "the reactants' complex": ["O 0.621 0.806 -0.041", "Ge -0.392 -0.191 1.055", "Si -2.318 1.086 1.726", "Si 0.915 -0.768 2.993", "Si -1.066 -2.206 -0.078", "O -0.672 2.203 -1.718", "O -1.654 1.258 -2.208", "O 2.655 1.971 1.133", "O -0.098 -0.378 -3.700", "O 1.880 -0.514 -1.873", "H -0.155 1.648 -1.007", "H -3.057 0.379 2.807", "H -1.894 2.415 2.246", "H -3.255 1.308 0.594", "H 0.211 -1.799 3.804", "H 1.159 0.413 3.864", "H 2.234 -1.322 2.583", "H -1.919 -3.034 0.819", "H 0.119 -3.019 -0.467", "H -1.843 -1.902 -1.308", "H -1.118 0.677 -2.813", "H 1.871 1.519 0.683", "H 3.362 1.310 1.117", "H 0.269 0.050 -4.488", "H 0.672 -0.479 -3.076", "H 2.068 -1.403 -1.537", "H 1.406 -0.026 -1.110"], "saddle 1": ["O -1.574 -0.106 0.454", "Ge 0.043 -0.424 1.286", "Si -0.522 -1.922 3.076", "Si 0.905 1.654 2.128", "Si 1.586 -1.476 -0.225", "O -0.168 -0.116 -2.494", "O -1.562 -0.494 -2.239", "O 0.769 -1.979 -4.026", "O 0.033 2.338 -1.826", "O -1.821 2.593 0.103", "H -1.746 0.866 0.386", "H -1.477 -1.273 4.012", "H 0.704 -2.301 3.826", "H -1.151 -3.155 2.534", "H -0.094 2.335 2.991", "H 2.111 1.345 2.942", "H 1.298 2.561 1.020", "H 0.933 -2.531 -1.036", "H 2.336 -0.522 -1.073", "H 2.574 -2.148 0.670", "H -1.610 -0.434 -1.251", "H 0.404 -1.262 -3.401", "H 1.008 -2.715 -3.445", "H -0.035 1.340 -2.097", "H 0.880 2.419 -1.363", "H -1.160 2.570 -0.645", "H -2.663 2.838 -0.307"], "intermediate 1": ["O -1.229 0.262 0.000", "Ge 0.361 -0.458 0.701", "Si -0.403 -1.655 2.640", "Si 1.676 1.422 1.423", "Si 1.465 -1.830 -0.947", "O 0.409 -1.067 -2.348", "O -1.026 -1.292 -2.218", "O 0.811 1.528 -2.834", "O -3.520 -0.012 1.418", "O -0.684 2.766 -0.947", "H -0.124 2.391 -1.677", "H -0.951 -0.747 3.683", "H 0.734 -2.408 3.236", "H -1.462 -2.632 2.271", "H 0.869 2.379 2.227", "H 2.797 0.934 2.271", "H 2.259 2.153 0.268", "H 0.866 -3.175 -1.210", "H 2.572 -1.292 -1.808", "H 2.425 -2.331 0.176", "H -1.264 -0.691 -1.464", "H 1.759 1.676 -2.696", "H 0.673 0.554 -2.649", "H -3.782 -0.935 1.289", "H -2.687 0.087 0.888", "H -1.441 3.176 -1.392", "H -1.104 1.196 -0.304"], "saddle 2": ["O -0.732 0.765 1.029", "Ge 0.935 1.032 0.043", "Si 0.675 3.418 -0.395", "Si 2.415 1.229 1.978", "Si 1.049 -1.341 -1.813", "O -0.495 -0.599 -1.707", "O -1.597 -1.384 -2.353", "O -0.844 -1.790 1.779", "O -3.010 0.579 -0.497", "O -1.904 -3.112 -0.339", "H -0.838 1.376 1.774", "H 1.943 4.015 -0.916", "H 0.270 4.259 0.775", "H -0.357 3.682 -1.445", "H 3.770 1.722 1.582", "H 2.646 -0.095 2.637", "H 1.949 2.135 3.075", "H 0.735 -2.472 -2.740", "H 1.559 -1.990 -0.582", "H 2.110 -0.569 -2.502", "H -1.771 -2.071 -1.645", "H -0.794 -0.822 1.530", "H 0.078 -2.058 1.914", "H -2.196 0.677 0.057", "H -2.729 -0.022 -1.209", "H -1.370 -3.909 -0.475", "H -1.496 -2.656 0.446"], "intermediate 2": ["O -1.135 0.415 -0.242", "Ge 0.692 1.162 -0.511", "Si 0.688 0.936 -2.954", "Si -0.038 3.503 -0.611", "Si 1.079 -3.165 -0.386", "O -0.293 -2.618 0.439", "O -1.243 -2.142 -0.556", "O -1.805 0.873 2.317", "O -0.392 -1.413 2.990", "O 2.144 -0.422 2.253", "H -1.792 0.797 -0.843", "H 1.790 1.732 -3.579", "H -0.568 1.364 -3.650", "H 0.915 -0.472 -3.409", "H -1.262 3.773 -1.433", "H 1.030 4.393 -1.167", "H -0.353 4.070 0.739", "H 0.696 -4.262 -1.303", "H 1.943 -3.649 0.712", "H 1.704 -2.058 -1.138", "H -2.765 0.785 2.409", "H -1.197 -1.126 -0.428", "H -1.622 0.738 1.346", "H -0.936 -0.603 2.841", "H -0.452 -1.893 2.139", "H 1.881 0.057 1.436", "H 1.288 -0.775 2.589"], "saddle 3": ["O -0.495 -1.250 -1.118", "Ge 1.154 -0.178 -1.146", "Si 1.593 -0.321 -3.554", "Si 2.675 -1.989 -0.516", "Si -0.612 3.545 2.116", "O -0.730 1.883 2.241", "O 0.095 1.336 0.970", "O -2.611 -0.217 2.271", "O -0.928 -2.232 1.352", "O -2.226 0.688 -0.422", "H -0.517 -1.961 -1.776", "H 1.444 -1.680 -4.166", "H 2.986 0.126 -3.866", "H 0.695 0.570 -4.352", "H 4.109 -1.591 -0.670", "H 2.518 -3.271 -1.274", "H 2.516 -2.367 0.924", "H 0.803 3.982 2.163", "H -1.349 4.059 3.297", "H -1.241 4.030 0.864", "H -2.008 -0.958 2.025", "H -2.606 0.351 0.416", "H -2.009 0.541 2.418", "H -0.741 -1.901 0.430", "H -0.064 -2.243 1.791", "H -1.757 -0.095 -0.806", "H -0.692 1.143 0.388"], "the products' complex": ["O -1.228 -0.531 0.188", "Ge -0.034 -0.976 1.486", "Si -1.086 -2.701 2.777", "Si 0.758 1.047 2.529", "Si -0.311 2.843 -1.098", "O -0.091 1.263 -1.340", "O 2.274 0.133 -1.101", "O -1.433 -2.205 -2.027", "O -0.547 -0.027 -3.589", "O 1.359 -1.794 0.643", "H -0.839 0.200 -0.394", "H -1.482 -3.812 1.875", "H -0.139 -3.204 3.803", "H -2.291 -2.150 3.447", "H -0.393 1.821 3.056", "H 1.664 0.694 3.653", "H 1.500 1.873 1.544", "H -1.063 3.125 0.164", "H -1.083 3.492 -2.203", "H 0.979 3.593 -0.991", "H 2.855 0.755 -0.639", "H -1.393 -1.718 -1.173", "H -1.119 -1.532 -2.671", "H 0.317 -0.165 -4.006", "H -0.354 0.512 -2.762", "H 1.784 -1.152 0.021", "H 1.393 0.614 -1.188"], "saddle 4": ["O 0.825 1.479 -0.406", "Ge 0.160 -0.054 -1.331", "Si -1.205 1.125 -2.956", "Si 2.107 -0.733 -2.613", "Si -1.426 -1.782 0.144", "O 0.053 -1.445 0.960", "O 0.125 -2.049 2.445", "O 2.440 -0.009 1.422", "O -0.751 0.322 3.535", "O -1.037 2.053 1.439", "H 1.515 1.165 0.213", "H -0.478 2.189 -3.710", "H -2.370 1.787 -2.301", "H -1.760 0.177 -3.965", "H 3.164 -1.301 -1.727", "H 2.753 0.369 -3.387", "H 1.750 -1.801 -3.592", "H -1.997 -2.741 1.151", "H -2.471 -0.720 0.082", "H -1.479 -2.600 -1.106", "H -0.188 -1.237 2.918", "H 2.381 0.338 2.325", "H 1.651 -0.585 1.328", "H -1.640 0.230 3.911", "H -0.859 0.955 2.779", "H -0.920 2.978 1.703", "H -0.344 1.889 0.738"]}, "run_times": ["search by a learned potential (OrbMol-v2) plus a model of solvation (27 atoms): 695 s on 32 vCPUs (Intel Xeon).", "convergence of saddles, with the descents to their ends, by B3LYP-D4 in C-PCM water, in PySCF, 4 runs (27 atoms): 615 to 2,253 s each on 8 vCPUs (AMD EPYC, Intel Xeon).", "relaxation of the lowest candidates by B3LYP-D4 in C-PCM water, in PySCF, 5 runs (16 to 27 atoms): 183 to 692 s each on 8 vCPUs (AMD EPYC).", "vibrations by B3LYP-D4 in C-PCM water, in PySCF, 8 runs (27 atoms): 518 to 940 s each on 32 vCPUs (AMD EPYC, Intel Xeon).", "search by a learned potential (OrbMol-v2) plus a model of solvation, 3 runs (12 to 16 atoms): 30 to 329 s each on 16 vCPUs (AMD EPYC).", "relaxation of the lowest candidates by B3LYP-D4 in C-PCM water, in PySCF, 4 runs (3 to 15 atoms): 17 to 139 s each on 4 vCPUs (AMD EPYC).", "vibrations by B3LYP-D4 in C-PCM water, in PySCF, 2 runs (15 to 16 atoms): 193 to 218 s each on 16 vCPUs (AMD EPYC).", "vibrations by B3LYP-D4 in C-PCM water, in PySCF, 3 runs (3 to 12 atoms): 7 to 170 s each on 4 vCPUs (AMD EPYC).", "search by a learned potential (OrbMol-v2) plus a model of solvation, 2 runs (3 to 4 atoms): 10 to 60 s each on 4 vCPUs (AMD EPYC).", "def2-TZVPD single points in PySCF, in four functionals in SMD water, and in ωB97M-V also in C-PCM and a vacuum, 13 runs (3 to 27 atoms): 18 to 1,426 s each on 4 vCPUs (AMD EPYC, Intel Xeon)."]}